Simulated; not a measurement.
{"formula": "ZnSn2O2(PO4)2", "space_group": "Fdd2", "property": "Bader charges", "method": {"name": "r²SCAN, with Bader's analysis of the density", "program": "our DFT code", "known_error": "In our tests on over 100 crystals, our DFT code's and VASP's mean charges of an element differed by 0.01 e in the median, and by about 0.3 e at most, in perchlorates, where our DFT code's match a calculation with all the electrons."}, "notes": ["Sites are numbered by element in the order of the structure's list, and are given only where an element's atoms differ by 0.05 e or more.", "A Bader charge is not an oxidation state: in a salt it's usually smaller, and in an alloy it also counts how the atoms share the space.", "Our own script averages the atoms' charges, and gives any maximum of the density on a bond between two like atoms of a non-metal or metalloid to those atoms.", "The values leave out spin–orbit coupling.", "The remaining notes are on the crystal's structure and ground state.", "The gap in r²SCAN is typically 20 to 30% too narrow, by our tests."], "structure": {"cell": {"a": 12.172, "b": 17.035, "c": 7.22}, "sites": [["Zn", "8a", 0, 0, 0], ["Sn", "16b", 0.1098, 0.1112, 0.3555], ["P", "16b", 0.0029, 0.2901, 0.2173], ["O", "16b", 0.0024, 0.1561, 0.5476], ["O", "16b", 0.0143, 0.4218, 0.7034], ["O", "16b", 0.0259, 0.3399, 0.3888], ["O", "16b", 0.0989, 0.229, 0.1954], ["O", "16b", 0.1034, 0.2585, 0.7362]], "relaxed_in": "r²SCAN", "starting_structure": "a calculated one from the Alexandria database"}, "values": {"mean_charges_e": {"Zn": 1.4, "Sn": 2.68, "P": 3.89, "O": -1.45}, "charges_of_unlike_sites_e": {"O1": -1.51, "O2": -1.26, "O3": -1.52, "O4": -1.48, "O5": -1.49}, "mean_basin_volumes_Å3": {"Zn": 11.2, "Sn": 10.0, "P": 2.8, "O": 14.9}}, "ground_state": {"method": "r²SCAN", "program": "our DFT code", "energy_above_hull_meV_per_atom": 71, "magnetic_order": "none"}, "run_times": {"this_property": ["Our DFT code, r²SCAN single point with Bader charges (30 atoms, 108 k-points): 25 s on 16 vCPUs (AMD EPYC)."]}}